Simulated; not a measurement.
{"film": "amorphous InGaZnO₄ (cooled at 3 K/ps)", "defect": "one added H", "method": "Plane-wave PAW DFT in VASP 6.6.1, with the potentials In_d, Ga_d_GW, Zn, O and H, at 450 eV, in a periodic amorphous cell of about 72 metal atoms, made self-consistent at the one k-point (¼, ¼, ¼). Each run begins with a rough one in PBEsol, which in a charged cell gives a BRMIX warning, as it starts from neutral atoms. Every run is a single point at a structure that r²SCAN relaxed in our DFT code, in a cell that a learned potential had quenched. A defect's structure is a minimum from a search about one site. It needn't be the lowest there, nor its charge the stable one. The cell has one defect for about 100 O, and a uniform background cancels any charge. Its O are matched to the perfect film's by the least movement, which also names any vacant site, and a distance from the defect is from the nearest of that site and its H. The O K edge is the absorption of X-rays by one O's 1s electron, in the dipole approximation, as the mean of three polarisations. The cell is made self-consistent, without spin, with a whole 1s electron or half of one taken from that O and from the cell, in the meta-GGA r²SCAN or LAK. With that density held, the empty levels are found at four special k-points. A line's energy is its level, plus the cost in total energy of the whole hole in the same functional, plus one constant for each method, which puts crystalline ZnO's highest peak at 537.6 eV, the median of seven published spectra, which span 1.1 eV. Lines are Gaussians, 1 eV wide at half height, and there are no vibrations or excitations of a second electron. Everything is for 528 to 548 eV. The edge is where the cross-section first reaches 0.25 Mb, the mean energy is weighted by it, and a peak is a maximum that stands out by 3% of the highest. An initial-state shift is the depth of r²SCAN's 1s level with no hole, less the mean in the perfect cell. For that, the levels of the half of the atoms that lie furthest from the defect are aligned with the perfect cell's. The O is the hydroxyl's, or at a vacancy the one within 4 Å whose level the vacancy changes most, up or down. It's compared with the O at the same site of the perfect film. A film's spectrum would be the mean over all its O. The initial-state shifts aren't corrected for the charged defect's periodic images or background. In, Ga and Zn count as bonded to O within 2.65, 2.35 and 2.5 Å, and to H within 2.45, 2.2 and 2.25, and H to O within 1.3.", "film's_making": "The film is modelled by 8 cubic, periodic and stoichiometric cells of 168 atoms, with no surface and no hydrogen of their own. A learned potential cooled each from a melt, at 3 K/ps from 1,900 to 700 K, at no pressure. r²SCAN relaxed the cells to zero pressure, though a cube keeps a shear stress of about 1 GPa, and aged them: it put a vacancy (neutral, and +2) or a proton at each O, or a hydride beside each metal atom, relaxed, undid that and relaxed again, and kept any form that was over 0.04 eV lower with no O–O or metal–metal bond. A wider search can still find lower ones. A sputtered or ALD film isn't made so, and its structure may differ.", "known_errors": "At three sites in r²SCAN with a whole hole, a 3×3×3 mesh in place of the four k-points changed the cross-section by 1% on average, and moved the edge and peaks by at most 0.1 eV, though a faint peak can come or go. No larger cell was tried, and no second code has repeated a spectrum.", "lab_check": "Six measured peaks of crystalline β-Ga₂O₃, In₂O₃ and Mg(OH)₂ were compared with our nearest ones. On the scale that we had fixed beforehand, from the highest peaks of ZnO and MgO, r²SCAN's with a whole hole were 1.0 eV off on average, or 30% of the peaks' spacing, which misses our bar of 15%. That matched different peaks of MgO, so after seeing the spectra we set the scale here on ZnO alone. On it the miss is 0.5 eV (15%) with a whole hole in either functional, which is no fresh test. Half a hole does as well on the oxides, but gives no separate first peak in the hydroxide. The heights weren't checked, and we found no measured spectrum of a film like these or of a defect.", "series": "O K edges: added H atoms in amorphous InGaZnO₄ (cooled at 3 K/ps)", "cell": {"name": "cell 2, site 106", "atoms_with_no_defect": "In24 Ga24 Zn24 O96", "side_Å": 12.95, "film's_density_g/cm³": 5.88}, "charge": "+1", "hydrogen_is": "a hydroxyl", "atoms_within_4_Å_of_the_defect_or_described_below,_by_their_numbers_in_this_cell,_xyz_in_Å": "H 168: 0.00 0.00 0.00; O 139: -0.16 -0.37 -0.90; O 100: 0.71 0.34 1.59; Zn 55: -2.11 -0.49 -0.84; Ga 39: 2.31 -0.03 0.65; In 1: 0.57 1.36 -1.97; O 129: -0.52 2.51 -0.38; O 81: 2.28 1.22 -0.66; In 22: -0.71 -1.06 2.48; O 166: -2.46 -0.71 1.21; Zn 68: 0.79 -2.88 -0.03; O 144: 2.31 -1.85 0.56; O 155: -0.72 -2.90 1.26; Ga 24: 0.26 1.75 2.76; O 163: -2.95 1.08 -1.36; Ga 26: -2.40 2.50 -0.35; O 130: 1.58 -0.01 -3.32; O 96: -1.35 0.98 3.30; O 164: -2.63 -2.26 -1.37; Zn 60: -2.59 -2.66 0.60; O 106: 0.76 -3.10 -2.02; Ga 29: 1.02 -1.77 -3.30; Ga 27: 0.37 3.95 0.37", "about_this_form": ["The film doesn't go back once this defect is undone, so its changes include a lasting rearrangement."], "O": "atom 139", "is": "a hydroxyl's O", "neighbours_(and_how_many_O_each_metal_has)": "Zn at 1.96 Å (4 O), In at 2.17 Å (6 O); H at 0.983 Å", "from_the_defect_Å": 0.98, "in_the_perfect_film": "Zn at 1.91 Å (4 O), Ga at 1.92 Å (5 O), In at 2.13 Å (6 O)", "moved_from_there_Å": 0.58, "initial-state_shift_in_r²SCAN_eV": 0.21, "of_which_the_change_from_the_perfect_film_eV": 0.68, "absorption_in_the_perfect_film": {"cross-section_in_Mb_at_every_0.5_eV_from_528_eV": {"r²SCAN, whole hole": "0.00 0.00 0.00 0.00 0.00 0.02 0.05 0.12 0.24 0.48 0.80 0.99 1.07 1.04 0.82 0.67 0.71 0.74 0.74 0.75 0.68 0.56 0.51 0.54 0.58 0.61 0.60 0.55 0.51 0.45 0.36 0.30 0.30 0.29 0.28 0.29 0.32 0.34 0.33 0.33 0.33", "r²SCAN, half a hole": "0.00 0.00 0.00 0.00 0.02 0.05 0.09 0.15 0.26 0.45 0.67 0.89 1.09 1.09 0.89 0.83 0.84 0.87 0.93 0.93 0.81 0.68 0.64 0.67 0.73 0.77 0.76 0.73 0.68 0.54 0.43 0.41 0.39 0.36 0.34 0.36 0.38 0.36 0.35 0.35 0.38", "LAK, whole hole": "0.00 0.00 0.00 0.00 0.00 0.02 0.06 0.13 0.26 0.51 0.81 0.96 1.02 0.99 0.80 0.68 0.73 0.75 0.72 0.69 0.61 0.52 0.48 0.51 0.55 0.58 0.59 0.53 0.49 0.45 0.35 0.30 0.30 0.29 0.28 0.29 0.32 0.33 0.33 0.33 0.34"}, "peaks_in_eV_(and_Mb)": {"r²SCAN, whole hole": "534.1 (1.08), 537.4 (0.75), 540.7 (0.61)", "r²SCAN, half a hole": "534.2 (1.12), 537.2 (0.95), 540.6 (0.78)", "LAK, whole hole": "534.1 (1.03), 536.3 (0.75), 540.7 (0.60)"}, "edge_eV": {"r²SCAN, whole hole": 532.03, "r²SCAN, half a hole": 531.96, "LAK, whole hole": 531.98}, "mean_energy_eV": {"r²SCAN, whole hole": 538.39, "r²SCAN, half a hole": 538.63, "LAK, whole hole": 538.38}}, "absorption_with_the_defect": {"cross-section_in_Mb_at_every_0.5_eV_from_528_eV": {"r²SCAN, whole hole": "0.00 0.00 0.00 0.00 0.00 0.00 0.00 0.01 0.03 0.08 0.15 0.27 0.45 0.61 0.75 0.86 0.94 1.04 0.99 1.00 1.36 1.65 1.47 1.06 0.78 0.67 0.61 0.55 0.44 0.33 0.29 0.26 0.24 0.22 0.22 0.22 0.22 0.22 0.25 0.29 0.31", "r²SCAN, half a hole": "0.00 0.00 0.00 0.00 0.00 0.00 0.00 0.02 0.05 0.09 0.15 0.28 0.41 0.51 0.59 0.67 0.69 0.67 0.63 0.68 0.95 1.37 1.67 1.70 1.48 1.24 1.12 0.99 0.73 0.56 0.45 0.38 0.32 0.30 0.28 0.27 0.27 0.28 0.32 0.33 0.31", "LAK, whole hole": "0.00 0.00 0.00 0.00 0.00 0.00 0.00 0.01 0.02 0.07 0.14 0.24 0.41 0.58 0.74 0.87 0.97 1.06 1.01 1.02 1.33 1.57 1.44 1.08 0.78 0.65 0.59 0.54 0.45 0.35 0.30 0.26 0.24 0.22 0.22 0.22 0.21 0.22 0.24 0.29 0.31"}, "peaks_in_eV_(and_Mb)": {"r²SCAN, whole hole": "536.6 (1.05), 538.5 (1.66)", "r²SCAN, half a hole": "535.8 (0.69), 539.3 (1.72)", "LAK, whole hole": "536.6 (1.07), 538.6 (1.58)"}, "edge_eV": {"r²SCAN, whole hole": 533.42, "r²SCAN, half a hole": 533.41, "LAK, whole hole": 533.53}, "mean_energy_eV": {"r²SCAN, whole hole": 538.93, "r²SCAN, half a hole": 539.68, "LAK, whole hole": 538.96}}, "change_from_the_perfect_film_eV": {"edge": {"r²SCAN, whole hole": 1.39, "r²SCAN, half a hole": 1.46, "LAK, whole hole": 1.55}, "mean energy": {"r²SCAN, whole hole": 0.54, "r²SCAN, half a hole": 1.05, "LAK, whole hole": 0.58}}, "run_times": ["r²SCAN ground state, with core levels and field gradients, in VASP, 2 runs (168 to 169 atoms): 680 to 777 s each on 16 vCPUs (AMD EPYC, Intel Xeon).", "r²SCAN single point with a core hole, and its absorption at that density, in VASP, 2 runs (168 to 169 atoms): 1,950 to 2,713 s each on 16 vCPUs (AMD EPYC, Intel Xeon).", "r²SCAN single point with half a core hole, and its absorption at that density, in VASP, 2 runs (168 to 169 atoms): 1,951 to 3,492 s each on 16 vCPUs (Intel Xeon).", "LAK single point with a core hole, and its absorption at that density, in VASP, 2 runs (168 to 169 atoms): 1,983 to 2,284 s each on 16 vCPUs (Intel Xeon).", "LAK ground state, with core levels and field gradients, in VASP, 2 runs (168 to 169 atoms): 792 to 940 s each on 16 vCPUs (AMD EPYC)."]}